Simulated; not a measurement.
{"material": "amorphous SiO₂/largely crystalline HfO₂ with an oxide layer of 50% Be and 50% Nb, at 10.9×10¹⁴ cations/cm²", "family": "thinner and thicker dipole layers between amorphous silica and largely crystalline hafnia", "design": {"dopant": "Nb", "codopant": "Be", "share": 50, "cations": 12}, "added_cations_1e14_per_cm2": {"Be": 5.44, "Nb": 5.44}, "method": "Learned potentials made this structure. NEP89 quenched the two films, and PET-MAD relaxed them, and then, with every mass set to 25 u, melted the middle of the stack at 5000 K, held it at 3200 K for 4.5 ps, cooled it to 1400 K in 9 ps and then to 100 K, and relaxed it. r²SCAN at 500 eV (PAW, Γ point, dipole correction) then relaxed it for up to 12 steps, towards 0.12 eV/Å. Atoms tagged 0 stayed where the potentials put them, and those tagged 2 moved as one body. The undoped stacks' and crystalline oxides' values were calculated beforehand in the DFT code, with the same PAW files. A threshold shift is the vacuum step of a blank, which is the same stack with a layer of HfO₂, less this stack's. The blank's layer has as many cations as this one. What HSE06 adds to the blank is taken from a blank with eight. No cell was tested for whether bonds still join the silica to the hafnia.", "check_against_measurements": "At this dose the method failed its check. With La, Al and Y, mean shifts from the blank were 0.37 V off, where predicting no shift gives 0.29, though the three came out in the measured order. From the stack with no layer, which wasn't the check's zero, they were 0.20 V off. The measured values were interpolated or scaled from other doses, and the other elements and quantities are unchecked at this one. No measured shift was compared for Be. No measured shift was compared for Nb.", "limits": "There is no silicon channel, gate metal or fixed charge, and the layer was put at the interface by hand. The potentials have no explicit long-range electrostatics. PET-MAD's energies favour large dipoles more than r²SCAN's do, so it probably exaggerates differences between layers. The slab's free faces can set its gap. The melt's height is fixed by an assumed volume for each oxide, which the added thickness mostly repeats.", "note": "This is one small glass. Its step scatters from glass to glass by 0.6 to 1.2 V, depending on the layer, so only the mean of many is a prediction. A state's shares are as the DFT code divides it among the atoms, and another division would give other shares.", "zero_of_the_shifts": "The blank only adds HfO₂ to HfO₂, which should shift nothing, yet its vacuum step lies 0.41 ± 0.05 V from that of the stack with no layer, for an unknown cause. So the zero of these shifts is unsure by about that much, and those from the blank were mostly more negative than the measured ones. This layer's mean shift is negative from the blank and positive from the stack with no layer, so the calculation doesn't show which way it moves a threshold.", "threshold_shift_of_all_cells_V": {"mean": -0.128, "standard_error": 0.07, "cells": 126, "mean_from_the_stack_with_no_layer": 0.292}, "r2SCAN": {"vacuum_step_hafnia_less_silica_eV": 0.193, "slab_gap_eV": 2.647, "highest_filled_state_shares": {"Si": 0.0, "O": 0.96, "Hf": 0.04, "Nb": 0.0, "Be": 0.01}, "lowest_empty_state_shares": {"Si": 0.01, "O": 0.31, "Hf": 0.02, "Nb": 0.66, "Be": 0.01}, "threshold_shift_V": -2.106, "largest_force_left_eV_per_angstrom": 0.087, "dopants": {"Be": {"effective_coordination_number": 3.42, "oxygen_bond_angstrom": 1.604, "share_of_its_oxygens_on_Si": 0.26, "share_of_its_oxygens_on_Hf": 0.53}, "Nb": {"effective_coordination_number": 4.5, "oxygen_bond_angstrom": 1.905, "share_of_its_oxygens_on_Si": 0.31, "share_of_its_oxygens_on_Hf": 0.42}}, "Si_O_Si_bridges": 40, "oxygens_on_one_Si": 16, "O_O_bonds": 0}, "structure_from_the_learned_potentials": {"cell_angstrom": [10.5, 10.5, 30.0], "elements": "Si O Si O O O O O O Si O O O O Si Si O Si O Si O O O O Si O Si Si O O Si O O Si Si Si O O O Si O Si O O O Si Si Si Si O O O O O O O O O O O Si Si O O Si O O Si O O O O O O O Hf Hf O O Hf O O O Hf O O Hf O Hf O O Hf O Hf O O Hf Hf O O Hf O O Hf O O O O Hf Hf Hf O O O O O Hf O Hf O O O O O O O O Hf Hf O O O Hf Hf Hf O O O O O O Hf Hf O O O Nb Nb O O O O O O O O O Be O O Be O Be O Nb O O Be O Be Nb Nb Nb O Be O O", "tags": "000101000011010100011110011110011111011001010010000110010001110111100011112121111121212121212111112212112121222211122122222112111221221212221222111111111111111111111111111111111", "positions_angstrom": [[9.522, 5.212, 6.521], [1.116, 10.161, 7.732], [8.882, 2.516, 6.515], [1.73, 10.159, 11.926], [2.77, 6.05, 5.689], [6.037, 2.195, 11.031], [8.828, 3.955, 5.738], [6.67, 3.954, 9.087], [2.35, 8.626, 5.807], [1.227, 9.735, 6.142], [10.24, 5.128, 12.255], [8.34, 6.963, 12.683], [7.623, 1.512, 6.248], [4.459, 8.368, 10.09], [9.323, 7.994, 6.461], [3.408, 4.407, 9.262], [2.025, 3.406, 5.426], [4.542, 7.228, 8.972], [2.175, 1.933, 7.477], [6.863, 7.191, 13.292], [6.809, 9.606, 10.46], [0.27, 1.475, 9.182], [0.6, 2.63, 11.655], [5.944, 7.46, 8.153], [6.15, 8.318, 6.773], [5.922, 7.711, 12.092], [9.7, 6.621, 11.952], [10.208, 8.019, 9.538], [2.568, 1.212, 9.959], [8.635, 5.38, 7.889], [1.447, 2.0, 6.02], [8.436, 1.239, 10.487], [3.041, 1.967, 12.354], [5.5, 8.969, 11.172], [8.749, 10.483, 19.718], [2.12, 2.406, 11.039], [1.71, 0.561, 5.299], [4.325, 3.121, 9.362], [6.014, 5.823, 16.728], [3.375, 7.465, 6.257], [9.518, 6.581, 5.679], [9.858, 3.654, 11.735], [7.717, 8.217, 6.353], [4.226, 5.771, 9.634], [3.365, 7.484, 7.883], [2.111, 4.739, 6.403], [1.532, 8.587, 11.688], [8.258, 4.146, 8.864], [6.875, 0.624, 7.414], [3.033, 4.495, 7.698], [9.944, 7.774, 7.967], [4.673, 10.108, 11.931], [8.706, 3.031, 12.688], [5.924, 9.937, 6.866], [8.842, 2.826, 8.112], [9.42, 9.293, 10.128], [4.935, 7.755, 5.802], [0.576, 4.932, 6.901], [10.242, 9.147, 5.773], [1.26, 8.2, 10.115], [8.165, 10.268, 9.889], [5.8, 2.648, 9.515], [5.98, 1.523, 8.406], [9.606, 6.728, 10.333], [8.065, 10.483, 16.879], [9.16, 3.824, 10.217], [0.241, 7.803, 12.436], [1.67, 0.915, 8.63], [10.326, 1.927, 6.143], [8.086, 10.448, 8.259], [2.292, 3.926, 10.361], [2.598, 8.087, 12.859], [0.154, 9.162, 14.978], [7.09, 0.46, 13.383], [1.374, 4.707, 24.696], [3.266, 2.642, 20.656], [8.379, 6.152, 23.166], [4.478, 0.5, 17.293], [8.967, 8.923, 20.007], [10.135, 7.362, 20.555], [10.231, 5.883, 19.158], [1.852, 5.383, 16.945], [6.622, 2.317, 22.69], [10.22, 2.421, 20.48], [1.367, 2.264, 24.634], [7.26, 7.163, 18.385], [3.122, 3.56, 24.273], [1.421, 1.127, 21.062], [6.624, 3.567, 24.277], [1.412, 3.626, 20.514], [4.877, 9.958, 24.693], [1.605, 5.041, 18.998], [10.121, 7.559, 22.675], [3.098, 7.608, 20.552], [10.177, 0.682, 19.241], [1.201, 8.702, 20.48], [1.676, 10.324, 19.458], [3.711, 6.573, 16.8], [6.627, 10.286, 22.88], [8.38, 9.964, 24.691], [6.496, 3.442, 20.506], [3.127, 5.031, 22.881], [3.102, 1.283, 19.099], [5.143, 0.21, 19.37], [10.123, 10.286, 22.869], [7.466, 3.533, 15.77], [3.122, 2.31, 22.685], [1.514, 6.265, 20.942], [4.877, 0.901, 23.171], [10.127, 8.813, 24.259], [1.374, 0.898, 23.158], [10.116, 2.313, 22.679], [4.698, 10.238, 14.529], [7.708, 0.32, 18.454], [8.441, 0.989, 20.962], [8.375, 2.271, 24.642], [4.877, 6.149, 23.169], [1.331, 9.876, 17.544], [3.128, 8.812, 24.263], [6.637, 7.565, 22.684], [3.13, 7.558, 22.68], [3.129, 10.282, 22.872], [4.871, 4.71, 24.701], [3.099, 6.534, 18.794], [6.181, 9.166, 19.994], [1.376, 7.516, 24.628], [4.647, 1.021, 21.115], [0.742, 0.32, 16.037], [6.871, 7.872, 16.58], [8.386, 7.521, 24.641], [6.626, 5.037, 22.887], [8.594, 8.976, 16.803], [8.375, 0.905, 23.164], [1.376, 6.144, 23.162], [6.66, 7.271, 20.369], [4.87, 2.267, 24.646], [8.385, 6.486, 21.103], [4.882, 7.517, 24.639], [8.376, 4.715, 24.698], [10.126, 5.031, 22.877], [4.696, 3.852, 21.159], [6.632, 8.814, 24.269], [10.122, 3.561, 24.269], [1.378, 9.958, 24.684], [6.456, 5.78, 13.944], [6.838, 8.326, 14.457], [5.69, 4.45, 15.161], [3.549, 2.248, 17.348], [4.974, 8.387, 16.747], [4.066, 5.394, 15.194], [8.255, 4.674, 17.874], [2.604, 7.865, 15.801], [3.514, 9.329, 19.614], [9.193, 1.152, 16.414], [4.84, 6.748, 21.052], [8.654, 3.718, 20.409], [6.666, 10.326, 16.034], [0.851, 5.167, 15.815], [3.214, 3.682, 18.61], [1.928, 1.973, 16.534], [6.939, 5.57, 18.152], [0.637, 6.24, 14.728], [4.89, 10.01, 16.157], [6.402, 5.2, 19.57], [7.043, 2.1, 12.627], [5.918, 3.114, 13.657], [2.137, 0.225, 14.579], [9.464, 1.975, 9.554], [5.842, 2.198, 19.144], [6.321, 10.001, 14.415], [3.267, 0.213, 13.112], [1.358, 7.872, 14.464], [9.013, 3.315, 16.761], [4.76, 3.092, 16.189], [9.237, 4.58, 19.131], [10.295, 4.009, 15.723], [10.268, 3.359, 18.482]]}, "structure_after_r2SCAN": {"cell_angstrom": [10.5, 10.5, 30.0], "elements": "Si O Si O O O O O O Si O O O O Si Si O Si O Si O O O O Si O Si Si O O Si O O Si Si Si O O O Si O Si O O O Si Si Si Si O O O O O O O O O O O Si Si O O Si O O Si O O O O O O O Hf Hf O O Hf O O O Hf O O Hf O Hf O O Hf O Hf O O Hf Hf O O Hf O O Hf O O O O Hf Hf Hf O O O O O Hf O Hf O O O O O O O O Hf Hf O O O Hf Hf Hf O O O O O O Hf Hf O O O Nb Nb O O O O O O O O O Be O O Be O Be O Nb O O Be O Be Nb Nb Nb O Be O O", "tags": "000101000011010100011110011110011111011001010010000110010001110111100011112121111121212121212111112212112121222211122122222112111221221212221222111111111111111111111111111111111", "positions_angstrom": [[9.522, 5.212, 6.521], [1.116, 10.161, 7.732], [8.882, 2.516, 6.515], [1.701, 10.182, 11.877], [2.77, 6.05, 5.689], [6.044, 2.195, 11.025], [8.828, 3.955, 5.738], [6.67, 3.954, 9.087], [2.35, 8.626, 5.807], [1.227, 9.735, 6.142], [10.232, 5.167, 12.241], [8.304, 6.965, 12.716], [7.623, 1.512, 6.248], [4.45, 8.389, 10.061], [9.323, 7.994, 6.461], [3.409, 4.409, 9.261], [2.025, 3.406, 5.426], [4.542, 7.228, 8.972], [2.175, 1.933, 7.477], [6.813, 7.234, 13.285], [6.792, 9.636, 10.443], [0.274, 1.488, 9.171], [0.575, 2.658, 11.643], [5.944, 7.46, 8.153], [6.15, 8.318, 6.773], [5.918, 7.734, 12.043], [9.658, 6.654, 11.961], [10.186, 8.02, 9.545], [2.566, 1.227, 9.954], [8.635, 5.38, 7.889], [1.447, 2.0, 6.02], [8.447, 1.25, 10.477], [3.016, 2.007, 12.344], [5.479, 9.003, 11.152], [8.594, 10.585, 19.691], [2.099, 2.422, 11.033], [1.71, 0.561, 5.299], [4.326, 3.125, 9.35], [5.896, 5.895, 16.716], [3.375, 7.465, 6.257], [9.518, 6.581, 5.679], [9.838, 3.689, 11.742], [7.717, 8.217, 6.353], [4.231, 5.772, 9.629], [3.365, 7.484, 7.883], [2.111, 4.739, 6.403], [1.499, 8.608, 11.676], [8.258, 4.146, 8.864], [6.875, 0.624, 7.414], [3.033, 4.495, 7.698], [9.944, 7.774, 7.967], [4.639, 10.126, 11.909], [8.676, 3.08, 12.687], [5.924, 9.937, 6.866], [8.842, 2.826, 8.112], [9.417, 9.309, 10.12], [4.935, 7.755, 5.802], [0.576, 4.932, 6.901], [10.242, 9.147, 5.773], [1.242, 8.174, 10.107], [8.16, 10.283, 9.892], [5.798, 2.649, 9.516], [5.98, 1.523, 8.406], [9.54, 6.751, 10.339], [7.966, 10.557, 16.85], [9.159, 3.842, 10.213], [0.183, 7.859, 12.408], [1.67, 0.915, 8.63], [10.326, 1.927, 6.143], [8.086, 10.448, 8.259], [2.285, 3.937, 10.347], [2.551, 8.119, 12.855], [0.056, 9.276, 14.894], [7.058, 0.527, 13.398], [1.204, 4.823, 24.66], [3.105, 2.734, 20.622], [8.21, 6.268, 23.129], [4.342, 0.594, 17.248], [8.805, 9.028, 19.99], [9.97, 7.46, 20.518], [10.082, 5.971, 19.115], [1.718, 5.492, 16.917], [6.452, 2.433, 22.654], [10.06, 2.528, 20.455], [1.198, 2.38, 24.597], [7.121, 7.263, 18.37], [2.953, 3.676, 24.236], [1.266, 1.232, 21.015], [6.454, 3.682, 24.24], [1.248, 3.733, 20.463], [4.707, 10.074, 24.656], [1.464, 5.163, 18.983], [9.951, 7.675, 22.638], [2.938, 7.72, 20.526], [10.021, 0.78, 19.217], [1.036, 8.798, 20.407], [1.516, 10.427, 19.416], [3.584, 6.654, 16.794], [6.457, 10.402, 22.843], [8.21, 10.08, 24.654], [6.33, 3.531, 20.49], [2.957, 5.146, 22.844], [2.942, 1.383, 19.046], [4.979, 0.3, 19.338], [9.954, 10.402, 22.832], [7.323, 3.615, 15.78], [2.952, 2.425, 22.648], [1.357, 6.374, 20.9], [4.708, 1.017, 23.134], [9.957, 8.929, 24.222], [1.205, 1.014, 23.121], [9.946, 2.429, 22.642], [4.634, 10.299, 14.502], [7.579, 0.407, 18.408], [8.267, 1.098, 20.921], [8.206, 2.387, 24.606], [4.708, 6.265, 23.133], [1.166, 9.992, 17.487], [2.959, 8.928, 24.226], [6.468, 7.681, 22.647], [2.961, 7.674, 22.644], [2.959, 10.398, 22.836], [4.701, 4.826, 24.664], [2.973, 6.63, 18.774], [6.024, 9.268, 19.948], [1.207, 7.632, 24.592], [4.483, 1.123, 21.07], [0.615, 0.425, 15.976], [6.765, 7.954, 16.571], [8.217, 7.637, 24.604], [6.456, 5.153, 22.85], [8.499, 9.049, 16.773], [8.205, 1.021, 23.128], [1.206, 6.26, 23.125], [6.495, 7.367, 20.358], [4.7, 2.383, 24.61], [8.228, 6.586, 21.064], [4.712, 7.633, 24.602], [8.206, 4.831, 24.661], [9.956, 5.147, 22.84], [4.526, 3.952, 21.111], [6.462, 8.93, 24.232], [9.953, 3.677, 24.232], [1.208, 10.074, 24.647], [6.358, 5.839, 13.93], [6.773, 8.392, 14.423], [5.574, 4.538, 15.172], [3.398, 2.337, 17.309], [4.87, 8.473, 16.716], [3.95, 5.496, 15.178], [8.116, 4.786, 17.848], [2.485, 7.969, 15.816], [3.352, 9.436, 19.581], [9.078, 1.221, 16.366], [4.672, 6.858, 21.018], [8.5, 3.822, 20.372], [6.564, 10.391, 16.013], [0.709, 5.272, 15.802], [3.06, 3.774, 18.551], [1.797, 2.078, 16.448], [6.809, 5.67, 18.149], [0.506, 6.357, 14.723], [4.789, 10.086, 16.14], [6.252, 5.301, 19.556], [6.992, 2.17, 12.659], [5.847, 3.182, 13.637], [2.071, 0.271, 14.53], [9.476, 1.979, 9.57], [5.705, 2.296, 19.111], [6.261, 10.057, 14.404], [3.222, 0.241, 13.101], [1.27, 7.969, 14.456], [8.886, 3.409, 16.765], [4.611, 3.169, 16.127], [9.082, 4.681, 19.106], [10.138, 4.138, 15.711], [10.094, 3.436, 18.443]]}, "run_times": ["melt and quench of 2 cells with the learned potential PET-MAD, 64 runs (177 atoms): 2,100 to 5,420 s each on 4 vCPUs (AMD EPYC, Intel Xeon).", "r²SCAN relaxation, 127 runs (177 atoms): 115 to 738 s each on 16 vCPUs (AMD EPYC, Intel Xeon).", "HSE06 single point, 4 runs (177 atoms): 435 to 541 s each on 16 vCPUs (AMD EPYC)."]}